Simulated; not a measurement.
{"formula": "CaHf2TeO8", "space_group": "Cmmm", "property": "band gap under pressure", "method": {"name": "r²SCAN, from cells of slightly less and more volume with the shape and atoms relaxed, at 0 K", "program": "dft", "known_error": "In our tests of r²SCAN on nine mostly stiff crystals without moments, the gap's dE/d ln V was on average 1.0 eV from the measured one and its dE/dP 7 meV per GPa, though a soft crystal's error per GPa can be many times that."}, "notes": ["The slopes leave out spin–orbit coupling, which can change them.", "The remaining notes are on the crystal's structure and ground state.", "The gap in r²SCAN is typically 20 to 30% too narrow, by our tests."], "values": {"gap_slope_with_pressure_meV_per_GPa": 46.0, "gap_slope_with_log_volume_eV": -8.6, "least_direct_gap_slope_with_log_volume_eV": -8.5, "hydrostatic_bulk_modulus_GPa": 187}, "structure": {"cell": {"a": 6.727, "b": 6.869, "c": 6.562}, "sites": [["Ca", "2a", 0, 0, 0], ["Hf", "4l", 0, 0.5, 0.2445], ["Te", "2d", 0, 0, 0.5], ["O", "4i", 0, 0.3207, 0], ["O", "4j", 0, 0.2867, 0.5], ["O", "8o", 0.196, 0, 0.289]], "relaxed_in": "r²SCAN", "starting_structure": "a calculated one from the Alexandria database"}, "ground_state": {"method": "r²SCAN", "program": "dft", "energy_above_hull_meV_per_atom": 59, "band_gap_eV": 2.95, "band_gap_with_spin_orbit_eV": 2.96, "magnetic_order": "none"}, "notes_on_the_results": {"notes": ["With 2% less and more volume (steps of 0.02 in ln V), and the shape and atoms relaxed, the pressure changes by +3.91 and −3.56 GPa, which is a bulk modulus of 187 GPa. Each 1% of volume changes a by 0.33%, b by 0.42% and c by 0.25%.", "The r²SCAN gap changes by +174 meV when squeezed and by −170 meV when stretched, so dE/d ln V is −8.60 eV and dE/dP is 46.0 meV per GPa.", "The least direct gap changes by +170 meV when squeezed and by −170 meV when stretched, so its dE/d ln V is −8.50 eV and its dE/dP is 45.5 meV per GPa."]}, "run_times": {"this_property": ["r²SCAN relaxation in a fixed cell, 6 runs (12 atoms, 256 k-points): from 8 s (1 step) to 15 s (5 steps) on 16 vCPUs (AMD EPYC), summing to 74 s.", "r²SCAN single point with band energies, 3 runs (12 atoms, 72 k-points, bands at 42 k-points): 10 to 12 s each on 4 vCPUs (AMD EPYC), summing to 33 s.", "Together these used 22 vCPU-minutes."]}}